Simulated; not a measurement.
{"formula": "Ti27CuP16", "space_group": "Cm", "property": "orbital make-up of the electronic states", "method": {"name": "r²SCAN, with Löwdin's projections of the states", "program": "our DFT code", "known_error": "In our tests on 61 crystals, our DFT code and VASP agreed within 0.05 eV on a centre and 1 point on a share nine times in ten, but another choice of orbitals often changes a share by 10 to 60% of itself, and typically moves a centre by 0.1 eV, or by 0.3 for an early metal's d and 0.7 for a metal's p."}, "notes": ["Our DFT code projects the states on free atoms' orbitals, made orthogonal by Löwdin's method, and our own script averages over energy, so counts and shares are approximate.", "A shell's centre is the mean energy of the middle 80% of its filled states, over all its element's atoms, and its marks are the means around their 10% and 90% points. Its count includes its share of the bonds, so a formally empty shell has one too.", "Energies are from the Fermi level, and states are counted down to −12 eV, or −17 for Ti 3d and P 3p. A shell may have gaps between its marks, so its centre is a mean and needn't be a level. Weight in a distant band can pull a mark far out, and the centre too.", "Densities of states are of both spins, and are converged to about 5%, except beside narrow peaks and in dips. Those at the Fermi level are averaged over about 0.1 eV, so beside a steep edge they take in its tail.", "The rest of the states lies in shells that aren't named, such as most elements' outer s, or in no orbital, as between the atoms. Most metals' empty p shells aren't projected on, so their neighbours' counts and shares take in part of that weight."], "caution": "The crystal's structure or ground state is in some doubt; see the notes after the results.", "values": {"filled_shells": {"Ti 3d": {"electrons_per_atom": 3.0, "centre_eV": -1.84, "lower_mark_eV": -5.7, "upper_mark_eV": -0.3}, "Cu 3d": {"electrons_per_atom": 9.6, "centre_eV": -4.0, "lower_mark_eV": -5.3, "upper_mark_eV": -2.7}, "P 3p": {"electrons_per_atom": 3.9, "centre_eV": -4.17, "lower_mark_eV": -5.9, "upper_mark_eV": -2.5}}, "states_at_the_fermi_level_per_eV_per_atom": 0.61, "mean_states_per_eV_per_atom_in_ranges_from_the_fermi_level": {"−1.5 to 0 eV": 0.87, "−0.3 to 0 eV": 0.69, "0 to 0.3 eV": 0.63, "0 to 1.5 eV": 0.63}, "shares_at_the_fermi_level_percent": {"Ti 3d": 89, "P 3p": 4, "the rest": 7}, "states_at_the_fermi_level_per_eV_per_atom_of_its_element": {"Ti 3d": 0.89, "Cu 3d": 0.12, "P 3p": 0.062}}, "structure": {"cell": {"a": 14.447, "b": 3.405, "c": 27.237, "beta": 104.64}, "sites": [["Ti", "2a", 0, 0, 0], ["Ti", "2a", -0.0012, 0, 0.5005], ["Ti", "2a", 0.0033, 0, 0.8309], ["Ti", "2a", 0.0048, 0, 0.3333], ["Ti", "2a", 0.0059, 0, 0.6627], ["Ti", "2a", 0.0064, 0, 0.1633], ["Ti", "2a", 0.1824, 0, 0.103], ["Ti", "2a", 0.1813, 0, 0.6003], ["Ti", "2a", 0.1983, 0, 0.9849], ["Ti", "2a", 0.2096, 0, 0.2291], ["Ti", "2a", 0.2086, 0, 0.7274], ["Ti", "2a", 0.343, 0, 0.3486], ["Ti", "2a", 0.3432, 0, 0.8469], ["Ti", "2a", 0.4327, 0, 0.2483], ["Ti", "2a", 0.4325, 0, 0.7461], ["Ti", "2a", 0.4997, 0, 0.5803], ["Ti", "2a", 0.5033, 0, 0.0817], ["Ti", "2a", 0.5739, 0, 0.9152], ["Ti", "2a", 0.5805, 0, 0.4202], ["Ti", "2a", 0.664, 0, 0.3151], ["Ti", "2a", 0.6638, 0, 0.8148], ["Ti", "2a", 0.7947, 0, 0.4369], ["Ti", "2a", 0.7978, 0, 0.9346], ["Ti", "2a", 0.8084, 0, 0.1788], ["Ti", "2a", 0.8064, 0, 0.6774], ["Ti", "2a", 0.8242, 0, 0.0606], ["Ti", "2a", 0.8237, 0, 0.5619], ["Cu", "2a", 0.1985, 0, 0.4925], ["P", "2a", 0.064, 0, 0.2567], ["P", "2a", 0.0647, 0, 0.7558], ["P", "2a", 0.1822, 0, 0.8856], ["P", "2a", 0.1827, 0, 0.3843], ["P", "2a", 0.3669, 0, 0.5026], ["P", "2a", 0.3728, 0, 0.0028], ["P", "2a", 0.3738, 0, 0.6328], ["P", "2a", 0.3752, 0, 0.1332], ["P", "2a", 0.6314, 0, 0.0304], ["P", "2a", 0.6299, 0, 0.5278], ["P", "2a", 0.6323, 0, 0.6587], ["P", "2a", 0.6338, 0, 0.1609], ["P", "2a", 0.825, 0, 0.2783], ["P", "2a", 0.8244, 0, 0.7763], ["P", "2a", 0.9418, 0, 0.9062], ["P", "2a", 0.9436, 0, 0.4088]], "relaxed_in": "r²SCAN", "starting_structure": "a calculated one from the Materials Project"}, "ground_state": {"method": "r²SCAN", "program": "our DFT code", "energy_above_hull_meV_per_atom": 7, "magnetic_order": "ferromagnetic", "kind_of_order_is_decided_in_this_method": false}, "notes_on_the_results": {"notes": ["Within 1.5 eV of the Fermi level the density of states, per eV and atom and averaged over about 0.1 eV, is highest (1.05) at −0.95 eV. It stays above half of that from −1.48 to +0.47 eV. Within 1.5 eV of the Fermi level it is lowest (0.45) at +0.65 eV.", "The remaining notes are on the crystal's structure and ground state.", "The magnetic order is undecided, since the lowest states are too close to rank with confidence. DFT often gives a metal weak moments that the real one lacks, so this one's may not be real."]}, "run_times": {"this_property": ["Our DFT code, r²SCAN single point with density of states (44 atoms, 11×11×11 k-mesh, 20×20×20 k-mesh for the density of states, spin-polarised): 4.9 h on 32 vCPUs (Intel Xeon)."]}}